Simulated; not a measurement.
{"formula": "In5Sn", "space_group": "R32", "property": "Bader charges", "method": {"name": "r²SCAN, with Bader's analysis of the density", "program": "our DFT code", "known_error": "In our tests on over 100 crystals, our DFT code's and VASP's mean charges of an element differed by 0.01 e in the median, and by about 0.3 e at most, in perchlorates, where our DFT code's match a calculation with all the electrons."}, "notes": ["A Bader charge is not an oxidation state: in a salt it's usually smaller, and in an alloy it also counts how the atoms share the space.", "Our own script averages the atoms' charges, and gives any maximum of the density on a bond between two like atoms of a non-metal or metalloid to those atoms.", "Electrons between the atoms, as in an electride, count as an atom's unless the density has a maximum there.", "The values leave out spin–orbit coupling.", "The remaining notes are on the crystal's structure and ground state.", "r²SCAN puts grey tin, the reference for Sn, about 0.1 eV per atom too far below white tin, the metal (against the real difference in Mehl et al., arXiv:2010.07168). So a metal's formation energy can be about 0.1 eV too high for each Sn atom, as our fit to measured intermetallics also finds, with a wide scatter. That changes its energy above the hull only where elemental Sn is a competing phase."], "values": {"mean_charges_e": {"In": 0.03, "Sn": -0.17}, "mean_basin_volumes_Å3": {"In": 26.1, "Sn": 29.0}}, "structure": {"cell": {"a": 5.715, "c": 16.937}, "sites": [["In", "6c", 0, 0, 0.1721], ["In", "9d", 0.6682, 0, 0], ["Sn", "3b", 0, 0, 0.5]], "relaxed_in": "r²SCAN", "starting_structure": "a calculated one, made by putting other elements into a structure from the Materials Project or the Crystallography Open Database and relaxing it with the learned potential PET-OMat"}, "ground_state": {"method": "r²SCAN", "program": "our DFT code", "energy_above_hull_meV_per_atom": 69, "magnetic_order": "none"}, "notes_on_the_results": {"notes": ["The remaining notes are on the crystal's structure and ground state.", "Another structure of this formula, one from Alexandria in space group C2/m, lies 14 meV per atom below the crystal."]}, "run_times": {"this_property": ["Our DFT code, r²SCAN single point with Bader charges (6 atoms, 675 k-points): 18 s on 4 vCPUs (AMD EPYC)."]}}